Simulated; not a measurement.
{"formula": "SrZnNiF6", "space_group": "P-31c", "property": "lattice thermal conductivity", "of": {"temperature_K": 600}, "method": {"name": "the phonons' Boltzmann equation with three-phonon, four-phonon and isotope scattering but none by spins, and wave-like tunnelling between branches, on forces from r²SCAN+U", "program": "The DFT code, phono3py 4.13 and FourPhonon 1.3, with our own scripts for the force constants", "known_error": "In our tests near 300 K, some in PBEsol, crystals that were too anharmonic for this method or had imaginary modes came out at 0.3 to 4 times the measured value."}, "notes": ["The crystal is taken as perfectly ordered, and any mixing of its elements on one kind of site, as in a solid solution, would usually lower the conductivity, and greatly if their masses differ widely.", "The forces are those of the ferromagnetic state that was calculated, at 0 K. Heat that the spins carry is left out, and so is their scattering of phonons. That scattering would lower the lattice's part, above all where the spins are disordered. In our test at 300 K, MnF₂, MnO and MnTe, and NiO and Fe₂O₃ with a U, came out at 0.7 to 1.4 times their measured conductivities, but Cr₂O₃ at 3.4 times.", "Wavevectors q are in the reciprocal axes of the conventional cell.", "The remaining notes are on the crystal's structure and ground state.", "In our tests on five chlorides and bromides, the gap in r²SCAN with a U was up to 1.5 eV too narrow. We have tested no fluoride, whose gap may be several eV too narrow.", "r²SCAN+U can choose the wrong magnetic order, or give one to a crystal that really has none."], "caution": "Some of these results are doubtful; see the notes after them.", "values": {"conductivity_W_per_m_K": null}, "structure": {"cell": {"a": 5.279, "c": 10.448}, "sites": [["Sr", "2b", 0, 0, 0], ["Zn", "2c", "1/3", "2/3", 0.25], ["Ni", "2d", "2/3", "1/3", 0.25], ["F", "12i", 0.0031, 0.3658, 0.6434]], "relaxed_in": "r²SCAN+U (U = 2.4 eV on Ni)", "starting_structure": "a calculated one from the Alexandria database"}, "ground_state": {"method": "r²SCAN+U", "program": "dft", "energy_above_hull_meV_per_atom": 13, "magnetic_order": "ferromagnetic", "kind_of_order_is_decided_in_this_method": false}, "notes_on_the_results": {"notes": ["The conductivity isn't settled, since in displacements as large as thermal motion's at 600 K the cubic forces are 32.1% of the harmonic ones, and we trust force constants of the lattice at rest only up to 30%. Its phonons' widths are on average 7.8% of their frequencies. The fitted force constants give no imaginary phonon.", "The solution itself came to 1.90 W/(m K), as a mean over directions. That and the figures below may be far off, and count as no values. In our tests, crystals that were too anharmonic mostly came out at 0.4 to 0.9 times their measured conductivities, but CuI at 4 times. The force constants were fitted to the forces in 78 randomly displaced supercells, with Born charges found by perturbation theory with PBEsol+U, on the crystal as relaxed in that, with a U of 6.2 eV on Ni.", "By direction, the solution came to 2.05 W/(m K) in the plane of a and b, and 1.61 along c.", "The heat capacity is 2.85 MJ/(m³ K). In displacements as large as classical thermal motion's, the cubic forces are 32% of the harmonic ones. The strongest bonds set that figure, which says little of a loosely held atom. Over all the modes, most of which carry little heat, the phonons' widths are on average 7.8% of their frequencies. Four-phonon collisions make 17% of the scattering of those that carry the heat.", "Half of the heat is carried by phonons below 51 cm⁻¹, and nine tenths below 130, in a spectrum that reaches 481. Half is carried by free paths of over 8.4 nm, in modes that hold 0.85% of the heat capacity. Half is carried by phonons that are faster than 2.5 km/s, and half by those that live longer than 3.0 ps. These medians follow whichever modes still carry the heat, so more scattering can raise them.", "By frequency, 29% of the heat is carried below 40 cm⁻¹, and from there, in steps of 20 cm⁻¹, the shares are 33, 13, 8, 5, 3, 2, 1 and 1%, with 5% above 200. By branch, counted from the lowest at each wavevector, the first 6 carry 20, 24, 19, 7, 7 and 4%, and the other 48 together 19%.", "These are the 8 modes with the largest shares of the heat on this mesh of 405 wavevectors, each with its number of equivalent wavevectors, its frequency, speed and lifetime, and their joint share: branch 3 at q = (1/9, 0, 0), ×6, 42 cm⁻¹, 5.1 km/s, 7.3 ps, 6.7%; branch 1 at q = (1/9, 0, 1/5), ×12, 23 cm⁻¹, 2.5 km/s, 18 ps, 6.5%; branch 2 at q = (1/9, 0, 1/5), ×12, 26 cm⁻¹, 3.2 km/s, 9.5 ps, 5.4%; branch 3 at q = (1/9, 0, 1/5), ×12, 53 cm⁻¹, 4.7 km/s, 3.6 ps, 4.6%; branch 2 at q = (1/9, 0, 0), ×6, 26 cm⁻¹, 3.2 km/s, 12 ps, 4.4%; branch 2 at q = (1/9, 0, 2/5), ×12, 43 cm⁻¹, 3.5 km/s, 4.1 ps, 2.2%; branch 2 at q = (2/9, 0, 1/5), ×12, 49 cm⁻¹, 3.3 km/s, 4.4 ps, 2.1%; branch 3 at q = (0, 0, 1/5), ×2, 29 cm⁻¹, 4.3 km/s, 10 ps, 1.9%. The modes nearest Γ also stand for the longer waves that the mesh misses, so their shares, and those of the lowest frequencies, depend on the mesh. The four-phonon rates are sampled at random, so the lifetime and share of a mode that is scattered mostly that way can be far off.", "It would be 15% higher without four-phonon scattering, the same with one isotope of each element, and the same by relaxation times, which treat every collision as resisting the flow. Tunnelling between modes gives 29% of it, or 0.56 W/(m K), which is left out of the shares of the heat above. Our own correction for the longest sound waves, which phono3py's mesh samples poorly, gives 10% of the conductivity. In grains of 100 nm, whose walls scatter every phonon, it is 1.71 W/(m K), or 90% as much. That includes 0.56 W/(m K) of tunnelling, which was calculated again with the walls' scattering added to the modes' widths. Of the heat in those grains, tunnelling aside, half is carried below 54 cm⁻¹ and nine tenths below 146, and the lowest three branches carry 58%. With tunnelling, the conductivity within such a grain is 1.83 W/(m K) along a, 1.83 along b and 1.45 along c. Tunnelling isn't calculated again for the mean values without four-phonon scattering and with one isotope of each element, but is held at 0.56 W/(m K).", "By the fitted force constants, the lowest optical mode at Γ is 78 cm⁻¹, moving the atoms mostly perpendicular to c, with 48% of its kinetic energy on F, 28% on Zn and 24% on Ni; and the lowest mode of the waves that double the cell, at M, is 29 cm⁻¹, moving the atoms mostly perpendicular to c, with 40% of its kinetic energy on Sr, 34% on F, 16% on Zn and 10% on Ni. Under 40 cm⁻¹ the fit can be off by tens of cm⁻¹, and can hide a weak instability. A mode can be low because its atoms are heavy, so these shares needn't show which atom is held most loosely.", "At 600 K its phonons are strongly damped. Heat then also shifts their frequencies, which is left out, and can change the value by a third or more.", "A separate calculation of its harmonic spectrum, by frozen waves, found no imaginary mode at its own wavevectors.", "The remaining notes are on the crystal's structure and ground state.", "The magnetic order is undecided, since the lowest states are too close to rank with confidence.", "The gap depends on the order: in r²SCAN+U and on the same k-points, another state, with opposed spins and no net moment, has a gap that is 0.05 eV wider."]}, "run_times": {"this_property": ["Drawing of randomly displaced supercells: 2 s on 4 vCPUs (AMD EPYC).", "r²SCAN+U single point, 76 runs (spin-polarised): from 11 s (54 atoms, 6 k-points) to 52 s (90 atoms, 2×2×2 k-mesh) on 16 vCPUs (AMD EPYC), summing to 27 min.", "r²SCAN+U single point, 6 runs (54 atoms, 3 k-points, spin-polarised): 22 to 34 s each on 4 vCPUs (AMD EPYC), summing to 2.8 min.", "PBEsol+U single point, 2 runs (18 atoms, spin-polarised): 11 s (48 k-points) and 36 s (196 k-points) on 4 vCPUs (AMD EPYC).", "PBEsol+U relaxation (18 atoms, 48 k-points, spin-polarised, 5 steps): 17 s on 4 vCPUs (AMD EPYC).", "PBEsol+U single point with band energies, 3 runs (18 atoms, 196 k-points, spin-polarised): from 11 s (bands at 15 k-points) to 13 s (bands at 36 k-points) on 16 vCPUs (AMD EPYC), summing to 36 s.", "PBEsol+U DFPT permittivity and Born charges with their ground state (18 atoms, 48 k-points, further k-points of its own for the field's response, spin-polarised): 31 s on 16 vCPUs (AMD EPYC).", "phono3py and FourPhonon, phonon Boltzmann transport with three-phonon scattering and randomly sampled four-phonon processes, after a fit of force constants to given forces (18 atoms, 405 three-phonon q-points): 4.3 min on 16 vCPUs (AMD EPYC).", "Together these used 8.9 vCPU-hours."]}}